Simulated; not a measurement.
{"fragment": "COOH", "formula": "CHO2", "covered_by": "F*, 8 in the cell, or 7.1 a nm²", "face": "Mo(110)", "about": "Part of a network of reactions for the thermal atomic layer deposition of Mo on itself. The slab was cut from the crystal at rev-vdW-DF2's lattice (a = 3.149 Å), and is 6.7 Å thick, with its lowest 50% of atoms held. In rev-vdW-DF2's tests of this slab with Cl, CO and an adatom, a finer k-mesh than the energies' moved an energy of adsorption by up to 0.03 eV (1.5%), a wider cell (where the site was the same) by 0.02 eV (0.8%), and more held layers by 0.02 eV (0.9%), where the percentages are of those energies' mean size. ", "method": "Plane-wave PAW DFT in our DFT code. rev-vdW-DF2 made the structures and vibrations, from starts that learned potentials proposed, and r²SCAN+rVV10, optB88-vdW and RPBE are single points on those structures. optB88-vdW is close kin to rev-vdW-DF2, so their agreement shows little. RPBE has no dispersion, so it binds large fragments too weakly, to the slab and to each other. A star marks what is adsorbed. Energies are electronic, with no zero-point energy unless they say so. PET-MAD ran with D3 dispersion. The slab is Mo64, with its lowest 32 atoms held, in a cell of 1.12 nm² by 22.5 Å, with a dipole correction. Its k-mesh is 2×2 shifted for structures and 3×3 for energies, which are extrapolated from a Gaussian smearing of 0.2 eV. Each energy had a search for lower electronic states. rev-vdW-DF2's also tested for a magnet, and the other methods have spin only where it found one. In a bond or a structure the slab's atoms are marked (s) and the layer's (l), and z is from the slab's highest atom under the layer alone. Atoms count as bonded within 1.22 times the sum of their covalent radii plus 0.1 Å, and hollows of different stacking aren't told apart. Wavenumbers are with the slab held still, so by the reduced mass the stretch of a bond to one of its atoms is too low, by up to about half where that atom is much the lighter. The layer is held still too, so the stretch of a heavy atom's bond to one of its light atoms can be several times too low. The layer's copies are spectators, and whatever the equation names is added to them. Every structure has that same count, which stay whole on the slab but are arranged anew, and its energy is taken against the layer alone, as its own search arranged it, which needn't be the lowest way. What is added can squeeze the spectators into the rest of a small cell, which can cost more than on a wide face at this coverage. Only a metal atom that is added, bare or in a complex, may bond to spectators, and not if one of its ligands is their like. Any other bond to one counts as another species, and so as another step. Whether such a layer would form, or last at a process's temperature, isn't tested here.", "the_layer_alone_in_rev-vdW-DF2": {"copies_by_their_bonds": {"F to 2 Mo": 8}}, "known_errors": ["Against 9 binding energies of H, O and small molecules on Ru, Rh and Ir, derived from measurements, the mean absolute error was 0.33 eV (29% of the mean size) in rev-vdW-DF2, 0.49 (43%) in r²SCAN+rVV10, 0.33 (29%) in optB88-vdW and 0.29 (25%) in RPBE. In rev-vdW-DF2, all of them were too strong. RPBE's error is mostly that of NH₃ and two alkanes, which it binds too weakly or not at all. In rev-vdW-DF2, 7 differences between them of over 0.2 eV (0.61 on average) were 25% off, and 100% had the right sign. So rev-vdW-DF2 missed our pass mark (0.2 eV and 25%, with differences under 50% off and 85% right in sign). Trends between faces are barely tested. No measured case had a halogen, a precursor or a large ligand, or was on Mo or a compound.", "That check is of clean faces. Among spectators only two values were checked, water's binding among O on Ru and CO's barrier to burning among O on Rh (with 0.44 of a layer, against the measured 0.5), and the mean absolute error was 0.18 eV (20% of the mean size) in rev-vdW-DF2, 0.33 (37%) in r²SCAN+rVV10, 0.18 (21%) in optB88-vdW and 0.27 (30%) in RPBE. These are too few for a pass.", "A lower arrangement may exist. A fragment that is no step's reactant has seldom had such a start.", "Of 161 random states and tops on covered faces, a search twice as long from another seed found one lower by over 0.1 eV for 29 (18%), by 1.12 eV at most, and only a higher one for 25. It found one for 1 of the 2 that had none.", "In 14 random cases with no spin in the narrower cells, VASP's r²SCAN+rVV10 gave the saddles' heights over their two ends within 0.008 eV of this program's on average (1.0% of their mean size), and 0.04 eV at worst."], "search": "The learned potential PET-MAD relaxed 72 starts, and then 32 changes to the lowest. Some were set aside, as it broke up (5 starts); it bonded to a spectator (1 start). Another learned potential relaxed the lowest again. DFT relaxed 5 of the proposed structures.", "reaction": "2 H2O(g) + CH4(g) → COOH* + 3.5 H2(g)", "its_energy_eV": {"covered": {"rev-vdW-DF2": 0.87, "r²SCAN+rVV10": 0.85, "optB88-vdW": 0.84, "RPBE": 1.99, "range": "1.15 eV, 101% of their mean size (0.03 eV without RPBE)", "signs": "agree"}, "clean": {"rev-vdW-DF2": 0.56, "r²SCAN+rVV10": 0.6, "optB88-vdW": 0.51, "RPBE": 1.54}}, "rise_from_the_clean_face_eV": {"rev-vdW-DF2": 0.31, "r²SCAN+rVV10": 0.25, "optB88-vdW": 0.33, "RPBE": 0.45, "range": "0.20 eV, 60% of their mean size (0.08 eV without RPBE)", "signs": "agree"}, "in_rev-vdW-DF2": {"bonded": "O to 2 Mo; C to 3 Mo", "bonded_on_the_clean_face": "O to 3 Mo; C to 3 Mo", "bonds_to_the_slab_Å": {"O1–Mo(s)": [2.18, 2.2], "C2–Mo(s)": [2.16, 2.38, 2.42]}, "own_bonds_Å": {"O1–C2": 1.36, "C2–O3": 1.34, "O3–H4": 0.98}, "bader_charge_e": -0.82, "bader_charges_e": {"O1": -1.1, "C2": 0.74, "O3": -1.06, "H4": 0.61}, "work_function_eV": {"the_layer_alone": 5.54, "with_it": 5.42}, "wavenumbers_cm-1": "100 188 195 285 316 453 594 665 968 1207 1292 3529", "to_the_nearest_spectators_Å": ["H4–F(l) 2.03", "O1–F(l) 2.65", "O1–F(l) 2.91"], "structure_Å": "O1 0.00 0.00 1.49; C2 -1.24 0.55 1.63; O3 -1.52 0.76 2.92; H4 -2.42 1.14 2.98; Mo(s) 1.18 -1.07 0.00; Mo(s) 0.11 1.53 -0.08; Mo(s) -1.74 -1.17 0.01; Mo(s) -2.53 1.29 0.06; F(l) -3.92 1.51 1.66; F(l) 2.64 -0.12 1.50; F(l) -1.33 -2.58 1.59"}, "run_times": ["a search for a fragment's layers with the learned potential PET-MAD (90 atoms): 5,253 s on 16 vCPUs (AMD EPYC).", "anneals by molecular dynamics, and relaxations with a learned potential, and not DFT (72 atoms): 98 s on one shared H100.", "relaxations with a learned potential, and not DFT, 2 runs (72 to 76 atoms): 1 to 2 s each on one shared H100.", "rev-vdW-DF2 relaxation of a slab in our DFT code, 9 runs (72 to 76 atoms): 40 to 361 s each on 16 vCPUs (AMD EPYC, Intel Xeon).", "rev-vdW-DF2 single point on a slab in our DFT code, with a search for lower electronic states, 3 runs (72 to 76 atoms): 21 to 596 s each on 16 vCPUs (AMD EPYC, Intel Xeon).", "a search for a fragment's poses with the learned potential PET-MAD (68 atoms): 92 s on 16 vCPUs (AMD EPYC).", "a search for a fragment's poses among spectators with the learned potential PET-MAD (76 atoms): 221 s on 16 vCPUs (AMD EPYC).", "r²SCAN+rVV10 single point on a slab in our DFT code, with a search for lower electronic states, 2 runs (72 to 76 atoms): 111 to 291 s each on 16 vCPUs (AMD EPYC, Intel Xeon).", "optB88-vdW single point on a slab in our DFT code, with a search for lower electronic states, 2 runs (72 to 76 atoms): 48 to 68 s each on 16 vCPUs (AMD EPYC, Intel Xeon).", "RPBE single point on a slab in our DFT code, with a search for lower electronic states, 2 runs (72 to 76 atoms): 32 to 174 s each on 16 vCPUs (AMD EPYC, Intel Xeon).", "rev-vdW-DF2 force constants of an adsorbate by finite differences in our DFT code (76 atoms): 1,002 s on 16 vCPUs (Intel Xeon)."]}